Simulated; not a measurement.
{"formula": "K2BaSrCl6", "space_group": "P2_1/c", "property": "relaxed structure and formation energy", "method": {"name": "r²SCAN+rVV10", "program": "dft"}, "notes": ["A learned potential took the relaxation's first steps, and DFT finished it. No distortion of lower symmetry was looked for, except any that an order of spins or orbitals brings, so the crystal may be unstable against one.", "The hull is built from a list of measured and predicted phases of these elements, in the same method. Most of those were relaxed by a learned potential and then loosely by DFT, which in a few left the potential's cell as it was.", "A label such as Cl1 counts that element's sites, in the structure's order.", "The formation energy is relative to bcc K, bcc Ba, fcc Sr (ferromagnetic in r²SCAN+rVV10, unlike the real metal; the moments lower that metal by about 8 meV per Sr atom) and Cl₂ molecules.", "Our list of phases has no other structure of this formula, so none was compared.", "The gap of a halide in r²SCAN+rVV10 is typically 25 to 35% too narrow, by our tests."], "structure": {"cell": {"a": 7.462, "b": 8.049, "c": 13.12, "beta": 124.28}, "sites": [["K", "4e", 0.2822, 0.0818, 0.7507], ["Ba", "2a", 0, 0, 0], ["Sr", "2d", 0.5, 0, 0.5], ["Cl", "4e", 0.1126, 0.0664, 0.2588], ["Cl", "4e", 0.2656, 0.6854, 0.0737], ["Cl", "4e", 0.4017, 0.1991, 0.077]], "relaxed_in": "r²SCAN+rVV10", "before_relaxation": {"source": "a calculated one from the Alexandria database", "space_group": "P2_1/c", "cell": {"a": 7.736, "b": 8.136, "c": 13.423, "beta": 124.74}, "sites": [["K", "4e", 0.2757, 0.0703, 0.7497], ["Ba", "2a", 0, 0, 0], ["Sr", "2d", 0.5, 0, 0.5], ["Cl", "4e", 0.1191, 0.0656, 0.2591], ["Cl", "4e", 0.2758, 0.6926, 0.0731], ["Cl", "4e", 0.3908, 0.2061, 0.0771]]}}, "values": {"formation_energy_eV_per_atom": -2.641, "energy_above_hull_meV_per_atom": 68, "cohesive_energy_eV_per_atom": 4.03, "band_gap_eV": 5.91, "gap_is_direct": true, "least_direct_gap_eV": 5.91, "density_g_per_cm3": 2.63, "volume_Å3_per_atom": 32.56, "magnetic_order": "none", "dimensions_of_bonding": 3, "is_polar": false, "nearest_neighbours_Å": {"Sr–Cl": 2.85, "Ba–Cl": 3.02, "K–Cl": 3.11}, "neighbours": {"K": "6 Cl at 3.11 to 3.38 Å [KCl₆ trigonal prism; 2 more Cl at 3.96 to 3.99 Å]", "Ba": "6 Cl (2 at 3.02, 2 at 3.03 and 2 at 3.05 Å) [BaCl₆ octahedron, angles 86 to 94°]", "Sr": "6 Cl (2 at 2.85, 2 at 2.87 and 2 at 2.89 Å) [SrCl₆ octahedron, angles 86 to 94°]", "Cl1": "1 Sr at 2.89 Å, 1 Ba at 3.05 Å and 2 K at 3.11 and 3.13 Å", "Cl2": "1 Sr at 2.85 Å, 1 Ba at 3.02 Å and 2 K at 3.12 and 3.38 Å", "Cl3": "1 Sr at 2.87 Å, 1 Ba at 3.03 Å and 2 K at 3.13 and 3.37 Å"}, "lowest_mixture_of_other_formulas": [{"formula": "KSr2Cl5", "space_group": "P2_1/c", "share_of_atoms": 0.4, "formation_energy_eV_per_atom": -2.785, "structure_is_from": "the Materials Project"}, {"formula": "BaCl2", "space_group": "Pnma", "share_of_atoms": 0.3, "formation_energy_eV_per_atom": -3.03, "structure_is_from": "the Materials Project"}, {"formula": "KCl", "space_group": "Fm-3m", "share_of_atoms": 0.3, "formation_energy_eV_per_atom": -2.288, "structure_is_from": "the Materials Project"}], "energy_above_that_mixture_meV_per_atom": 68}, "notes_on_the_results": {"notes": ["Through its 6 Cl, Ba shares corners with 6 Sr. Through its 6 Cl, Sr shares corners with 6 Ba. That count leaves out K.", "No moments survive from a start with parallel spins.", "The band gap is direct, at Γ."], "on_the_method": {"known_error": "On compounds with a large volume per atom in our tests, it missed measured formation enthalpies by 0.06 eV per atom and volumes by 1.7% on average. Its competing phases and elements may have used any of our builds. Put on one zero, their energies agreed within 0.13 meV per atom in nine of ten, but about one magnetic run in fifty ended in another state."}}, "run_times": {"relaxation_and_ground_state": ["The learned potential PET-MAD, first guess at the structure, which DFT may not use (20 atoms): 10 s on 4 vCPUs (Intel Xeon).", "r²SCAN+rVV10 single point, 2 runs (20 atoms): 11 s (18 k-points, spin-polarised) and 16 s (72 k-points) on 16 vCPUs (Intel Xeon).", "r²SCAN+rVV10 relaxation (20 atoms, 18 k-points, 5 steps): 15 s on 16 vCPUs (Intel Xeon).", "r²SCAN+rVV10 single point with band energies, 2 runs (20 atoms, 18 k-points): 16 s (bands at 18 k-points) and 30 s (bands at 68 k-points) on 16 vCPUs (Intel Xeon).", "Together these used 24 vCPU-minutes."]}}